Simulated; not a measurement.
{"formula": "Zn3BeTe4", "space_group": "P-43m", "property": "self-trapping of a carrier as a small polaron", "of": {"carrier": "electron"}, "method": {"name": "r²SCAN+rVV10 supercell at one k-point, searched from several distortions in PBEsol, with the carrier's self-interaction avoided by taking its energy from an orbital of the distorted, neutral cell and its forces from a run with a twentieth of it", "program": "VASP 6.6.1, with our DFT code for the permittivities", "known_error": "In 34 cases in oxides and halides, of which only three were free holes, it agreed with measurement on whether a carrier traps itself."}, "notes": ["A starting distortion around a single atom was calculated for Zn, and for no other element.", "The values leave out spin–orbit coupling.", "The remaining notes are on the crystal's structure and ground state.", "The gap in r²SCAN+rVV10 is typically 20 to 30% too narrow, by our tests.", "With spin–orbit coupling a gap in r²SCAN+rVV10 is usually too narrow, so it needn't be nearer the real one than the gap without."], "structure": {"cell": {"a": 5.972}, "sites": [["Zn", "3c", 0, 0.5, 0.5], ["Be", "1a", 0, 0, 0], ["Te", "4e", 0.2393, 0.2393, 0.2393]], "relaxed_in": "r²SCAN+rVV10", "starting_structure": "a calculated one, made by putting other elements into a structure from the Materials Project or the Crystallography Open Database and relaxing it with the learned potential PET-OMat"}, "values": {"trapping_energy_eV": 0.0}, "ground_state": {"method": "r²SCAN+rVV10", "program": "our DFT code", "energy_above_hull_meV_per_atom": 12, "magnetic_order": "none"}, "notes_on_the_results": {"notes": ["The supercell has 48 atoms, and its images lie 10.3 Å apart. In that cell, at one mean-value k-point, away from Γ, VASP relaxed two starting distortions with PBEsol, in which none bound the electron, and then the likeliest of them with r²SCAN+rVV10. In r²SCAN+rVV10, at that k-point, the undistorted cell's lowest empty orbital is 55% on Zn, 35% on Te and 10% on Be, counting only what lies within spheres about the atoms, which would miss much of it if it is s-like.", "No self-trapped electron was found. From the likeliest starting structure it spread too far to count as localised in both functionals, even when the forces that it exerts on the atoms were artificially increased. So the trapping energy is given as 0. A large polaron, wider than the cell, isn't ruled out."]}, "run_times": {"this_property": ["Our DFT code, r²SCAN single point, 2 runs (8 atoms): 6 s (54 k-points) and 8 s (256 k-points) on 4 vCPUs (AMD EPYC).", "Our DFT code, r²SCAN single point with band energies, 2 runs (8 atoms, 54 k-points): 5 s (bands at 4 k-points) and 8 s (bands at 19 k-points) on 4 vCPUs (AMD EPYC).", "Our DFT code, r²SCAN DFPT Γ-point phonons, permittivity and Born charges with their ground state (8 atoms, 5×5×5 k-mesh, further k-points of its own for the field's response): 93 s on 4 vCPUs (Intel Xeon Platinum 8124M)."]}}